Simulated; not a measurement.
{"subject": "Diffusion of one Mo adatom on Ru(0001) under 3% of biaxial compression", "series": ["Adatoms on Ru(0001) under 3% of biaxial compression, in which the adatom changes", "Mo adatoms on Ru(0001), under strain, in which the biaxial strain changes"], "substrate": "The cell has Ru₆₄ and one adatom, in 10.46 × 10.46 Å at 60°, and is 21.9 Å high. It was cut from the hcp crystal (a = 2.697 Å in r²SCAN+rVV10, and r²SCAN+rVV10's c/a of 1.577), with close-packed rows along x, and its lowest 32 atoms are held. The clean slab was relaxed in each semilocal method, also from one random shake, which found nothing lower by over 0.02 eV. No other reconstruction was tried, whatever the real face does.", "method": {"r²SCAN+rVV10": "Plane-wave PAW in the DFT code, with a cutoff of 450 eV (the middle of a smooth one), 3 × 3 k-points centred on Γ, Gaussian smearing of 0.15 eV extrapolated to zero, and a dipole correction. Sites and saddles were run without spin, unless a test of each found a lower magnetic state. Each site and saddle is converged to 0.03 eV/Å on DFT's own forces, and each saddle's DFT curvature along its path is negative or nearly zero, unless a doubt says otherwise. Forces had an SCF tolerance of 1e-6 eV an atom, which is looser than the default. Each energy had the default, and the program's search for lower electronic states.", "PBEsol": "Converged in the same way at its own lattice constant (-0.2%), with a cutoff of 420 eV. Its points began at r²SCAN+rVV10's, and it had no search of its own for other sites or paths.", "RPBE": "Converged in the same way at its own lattice constant (+1.4%), with a cutoff of 420 eV. Its points began at r²SCAN+rVV10's, and it had no search of its own for other sites or paths.", "search": "The learned potential PET-MAD-S v1.6.0 and then PET-OMAD-S v1.0.0, corrected to this case's 12 r²SCAN+rVV10 points, proposed the structures. From 6 unlike places it found 2 sites and traced 2 paths between sites, and 1 exchange with one surface atom, of which DFT followed the lowest if it came within about 0.6 eV of the hops. Every energy here is DFT's, but which sites a saddle joins, and the stability of each point in other directions, rest on that corrected potential. An exchange that DFT didn't follow can still end far below the adatom's lowest site.", "left_out": "The energies have no zero-point or thermal part, and no spin–orbit coupling. The cell is neutral, and the surface has no defects but those named."}, "known_errors": ["No measurement on a strained, capped, alloyed or partly covered metal was compared. Against 87 measured barriers on flat faces, mostly of metals, r²SCAN+rVV10's median error is 26% (0.08 eV), more often too high than too low, which misses our mark of 20%. Between cases that share an adatom or a substrate and differ by over 0.1 eV, it has the right order in 169 of 186 pairs, with a mean error of 47% of the mean difference. The measurements have errors too, and those of different laboratories sometimes differ severalfold. On the 67 that all three have, the median errors are 25% in r²SCAN+rVV10, 26% in PBEsol and 19% in RPBE.", "Against 26 measured adsorption energies of metal atoms, nearly all on metals, r²SCAN+rVV10's median error is 26% (0.53 eV; always guessing the measured median gives 15%), and it binds too strongly in 21. That misses our mark of 10%.", "A harder search from other starts, begun on another potential, was made for 24 random cases of this sort. It changed none of 31 barriers by over 0.03 eV, and 2 more had a value in only one of the searches. Rearranged structures are only met by chance, and it met one over 0.1 eV below the usual search's lowest in 1 of those cases. In one its lowest site was 1.6 eV (20%) higher.", "In 15 random cases on flat metals, two more layers with a finer k-mesh and more vacuum changed barriers by a mean of 0.01 eV (2% of their mean size) and at most 0.03 eV, and adsorption energies by a mean of 0.04 eV (1% or less of their mean size) and at most 0.14 eV. In 1 case the larger cell gave no barrier. In one more the two cells' lowest sites were unlike structures, 2.8 eV apart.", "In 11 random cases on flat metals, a wider cell changed barriers by a mean of 0.01 eV (3% of their mean size) and at most 0.07 eV, and adsorption energies by a mean of 0.04 eV (1% of their mean size) and at most 0.11 eV. In one more the two cells' lowest sites were unlike structures, 1.1 eV apart."], "meanings": "An adsorption energy is from the clean slab and the free atom, and is negative where the atom binds. A barrier for hopping is the highest saddle on the lowest route that was found from the adatom's lowest site to a copy of it, less that site's energy. A structure counts as rearranged, and not as a site, if an atom of the slab has left its place, or if the adatom lies over 2 Å below where it would touch the slab from above (by covalent radii).", "energies_eV": {"barrier for hopping, in the easiest direction": {"r²SCAN+rVV10": 0.565, "PBEsol": 0.556, "RPBE": 0.521}, "adsorption energy": {"r²SCAN+rVV10": -4.809, "PBEsol": -5.862, "RPBE": -4.59}}, "agreement_between_methods": ["The barrier for hopping spans 0.044 eV among these 3 methods, or 8% of their mean size.", "The adsorption energy spans 1.272 eV among these 3 methods, or 25% of their mean size.", "They agree on the sign of each energy that more than one of them gives."], "rates_per_second": {"about": "At 25, 100, 250 and 400 °C, for crossing one copy of that saddle from the site that its barrier counts from, by transition-state theory with no tunnelling or recrossing. Every method takes r²SCAN+rVV10's prefactors, which treat the adatom alone, on a held slab, as a quantum harmonic oscillator. The prefactors haven't been checked against measurements, and an error of 0.1 eV in a barrier changes a rate 49-fold at 25 °C and 5.6-fold at 400 °C.", "hopping, in the easiest direction": {"prefactor": "3.0e12, 3.0e12, 3.0e12, 3.0e12 (from vibrations of 3.4, 3.4 and 7.9 THz at the site, and 3.9 and 7.7 THz across the saddle)", "r²SCAN+rVV10": "8.5e2, 7.0e4, 1.1e7, 1.8e8", "PBEsol": "1.2e3, 9.3e4, 1.3e7, 2.1e8", "RPBE": "4.7e3, 2.8e5, 2.9e7, 3.8e8", "fastest_over_slowest": "5.5, 3.9, 2.7, 2.1"}}, "routes_in_r²SCAN+rVV10": {"barrier for hopping, in the easiest direction": "Routes of this height span the whole plane. On the corrected potential one of them has 2 moves, of 1.5 and 1.5 Å, and advances by (1.3, -2.3) Å."}, "sites_and_saddles_in_r²SCAN+rVV10": {"lowest site": {"place": "an hcp hollow (above an atom of the second layer)", "nearest_neighbours_A": "3 Ru at 2.33", "height_over_the_clean_slab's_outermost_atom_A": 1.8, "most_displaced_atom_of_the_slab": "Ru, by 0.13 Å", "adatom's_Bader_charge_e": 0.53, "adatom's_Hirshfeld_moment_muB": 0.0, "change_in_the_work_function_eV": -0.85, "atoms_around_the_adatom_A": "Mo 0.00 0.00 0.00; Ru 0.00 1.60 -1.70; Ru -1.38 -0.80 -1.70; Ru 1.38 -0.80 -1.70; Ru 2.62 1.51 -1.79; Ru -2.62 1.51 -1.79; Ru 0.00 -3.02 -1.79; Ru 0.00 0.00 -3.93"}, "saddle of the hop": {"energy_over_the_lowest_site_eV": 0.565, "place": "0.2 Å from a bridge", "nearest_neighbours_A": "2 Ru at 2.26, 1 Ru at 2.67", "height_over_the_clean_slab's_outermost_atom_A": 1.84, "most_displaced_atom_of_the_slab": "Ru, by 0.13 Å", "adatom's_Bader_charge_e": 0.52, "adatom's_Hirshfeld_moment_muB": 0.0, "change_in_the_work_function_eV": -0.87, "adatom's_rough_share_of_the_motion_along_the_path": 0.92, "atoms_around_the_adatom_A": "Mo 0.00 0.00 0.00; Ru -1.40 0.22 -1.76; Ru 1.41 0.22 -1.76; Ru 0.00 -2.04 -1.72; Ru 0.00 2.50 -1.78; Ru -2.63 -2.05 -1.83; Ru 2.63 -2.05 -1.83; Ru -2.63 2.51 -1.84; Ru 2.63 2.51 -1.85; Ru 0.00 0.99 -3.98"}, "other site 1": {"energy_over_the_lowest_site_eV": 0.456, "place": "an fcc hollow (above no atom of the second layer)", "nearest_neighbours_A": "3 Ru at 2.34", "height_over_the_clean_slab's_outermost_atom_A": 1.86, "most_displaced_atom_of_the_slab": "Ru, by 0.14 Å", "adatom's_Bader_charge_e": 0.54, "adatom's_Hirshfeld_moment_muB": 0.0, "change_in_the_work_function_eV": -0.84, "atoms_around_the_adatom_A": "Mo 0.00 0.00 0.00; Ru 1.36 0.79 -1.73; Ru -1.36 0.79 -1.73; Ru 0.00 -1.57 -1.73; Ru 0.00 3.03 -1.84; Ru 2.62 -1.52 -1.84; Ru -2.62 -1.52 -1.84"}}, "clean_surface": {"work_function_eV": {"r²SCAN+rVV10": 5.3, "PBEsol": 5.3, "RPBE": 4.97}, "top_layer's_d_band_centre_from_the_Fermi_level_eV": {"r²SCAN+rVV10": {"Ru": -1.7}}}, "free_atom": {"moment_muB": {"r²SCAN+rVV10": 6.0, "PBEsol": 6.0, "RPBE": 6.0}}, "run_times": ["r²SCAN+rVV10 relaxation of a bulk metal in the DFT code (2 atoms): 12 s on 8 vCPUs (AMD EPYC).", "r²SCAN+rVV10 relaxation of a clean slab (64 atoms): 314 s on 16 vCPUs (AMD EPYC).", "search for sites and paths on the learned potential PET-MAD-S v1.6.0 (65 atoms): 179 s on 8 vCPUs (AMD EPYC).", "r²SCAN+rVV10 single points that steer the search in the DFT code, 2 runs (65 atoms): 281 to 343 s each on 16 vCPUs (Intel Xeon).", "search for sites and paths on the learned potential PET-OMAD-S v1.0.0, corrected to the DFT points so far, 3 runs (65 atoms): 57 to 202 s each on 8 vCPUs (AMD EPYC).", "r²SCAN+rVV10 points that settle a minimum, and its search for lower states, in the DFT code, 2 runs (65 atoms): 597 to 755 s each on 16 vCPUs (AMD EPYC, Intel Xeon).", "r²SCAN+rVV10 points that settle a saddle, and its search for lower states, in the DFT code (65 atoms): 553 s on 16 vCPUs (AMD EPYC).", "r²SCAN+rVV10 single point of a clean slab, with the search for lower states, in the DFT code (64 atoms): 406 s on 16 vCPUs (AMD EPYC).", "r²SCAN+rVV10 states of a free atom in the DFT code (1 atoms): 25 s on 8 vCPUs (AMD EPYC).", "r²SCAN+rVV10 single points for the adatom's vibrations in the DFT code, 2 runs (65 atoms): 195 to 624 s each on 16 vCPUs (AMD EPYC, Intel Xeon).", "PBEsol relaxation of a bulk metal in the DFT code (2 atoms): 8 s on 8 vCPUs (AMD EPYC).", "PBEsol relaxation of a clean slab, 2 runs (64 atoms): 22 to 298 s each on 16 vCPUs (AMD EPYC).", "PBEsol single point of a clean slab, with the search for lower states, in the DFT code (64 atoms): 291 s on 16 vCPUs (AMD EPYC).", "PBEsol states of a free atom in the DFT code (1 atoms): 10 s on 8 vCPUs (AMD EPYC).", "PBEsol points that settle a minimum, and its search for lower states, in the DFT code (65 atoms): 172 s on 16 vCPUs (AMD EPYC).", "PBEsol points that settle a saddle, and its search for lower states, in the DFT code (65 atoms): 368 s on 16 vCPUs (Intel Xeon).", "RPBE relaxation of a bulk metal in the DFT code (2 atoms): 8 s on 8 vCPUs (AMD EPYC).", "RPBE relaxation of a clean slab, 2 runs (64 atoms): 23 to 290 s each on 16 vCPUs (AMD EPYC).", "RPBE single point of a clean slab, with the search for lower states, in the DFT code (64 atoms): 247 s on 16 vCPUs (AMD EPYC).", "RPBE states of a free atom in the DFT code (1 atoms): 9 s on 8 vCPUs (AMD EPYC).", "RPBE points that settle a minimum, and its search for lower states, in the DFT code (65 atoms): 191 s on 16 vCPUs (AMD EPYC).", "RPBE points that settle a saddle, and its search for lower states, in the DFT code (65 atoms): 566 s on 16 vCPUs (Intel Xeon)."]}